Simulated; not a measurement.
{"formula": "Li6O(PO4)Br", "space_group": "F-43m", "property": "dielectric response", "method": {"name": "r²SCAN perturbation theory, at 0 K", "program": "dft", "known_error": "In our tests against measurements, in r²SCAN, electronic permittivities of main-group and closed-shell compounds were typically 4% too high (65 crystals), and static ones under 20 were 4% off (85, mostly measured at room temperature)."}, "notes": ["The indices and the reflectance, at normal incidence, hold well below the gap and above the vibrations, and the polarisability is by Clausius and Mossotti's relation.", "Tensors have x along a and y in the plane of a and b, and a Born tensor is that of the atom at its site's listed position, with a row for each direction of the field. An element's sites are numbered in the structure's order.", "The listed frequencies are harmonic, at Γ and transverse, with each degenerate set given once. Stability away from Γ wasn't calculated.", "The static permittivity is for a cell that keeps its shape, so it leaves out any part from a piezoelectric strain.", "The remaining notes are on the crystal's structure and ground state.", "The gap in r²SCAN is typically 20 to 30% too narrow, by our tests."], "values": {"static_permittivity": 9.36, "electronic_permittivity": 2.73, "ionic_permittivity": 6.63, "refractive_index": 1.65, "principal_refractive_indices": [1.653, 1.653, 1.653], "birefringence": 0.0, "reflectance_below_the_gap": 0.061, "electronic_polarisability_Å3_per_formula_unit": 12.4, "static_permittivity_tensor": [[9.36, 0, 0], [0, 9.36, 0], [0, 0, 9.36]], "electronic_permittivity_tensor": [[2.73, 0, 0], [0, 2.73, 0], [0, 0, 2.73]], "born_charges_e": [{"site": "Li", "mean": 1.06, "tensor": [[0.86, 0, 0], [0, 1.16, -0.08], [0, -0.08, 1.16]]}, {"site": "P", "mean": 3.14}, {"site": "O1", "mean": -1.88}, {"site": "O2", "mean": -1.64, "tensor": [[-1.64, -0.23, -0.23], [-0.23, -1.64, -0.23], [-0.23, -0.23, -1.64]]}, {"site": "Br", "mean": -1.06}], "infrared_active_frequencies_cm-1": [109, 228, 363, 489, 506, 624, 1033], "permittivity_that_each_adds": [2.69, 1.79, 0.6, 0.01, 1.31, 0.01, 0.22], "other_optical_frequencies_cm-1": [89, 226, 368, 467, 498, 598, 932], "highest_polar_longitudinal_frequency_cm-1": 1084}, "structure": {"cell": {"a": 8.271}, "sites": [["Li", "24f", 0.2329, 0, 0], ["P", "4c", 0.25, 0.25, 0.25], ["O", "4a", 0, 0, 0], ["O", "16e", 0.3579, 0.3579, 0.3579], ["Br", "4d", 0.75, 0.75, 0.75]], "relaxed_in": "r²SCAN", "starting_structure": "a calculated one from the Materials Project"}, "ground_state": {"method": "r²SCAN", "program": "dft", "energy_above_hull_meV_per_atom": 0, "magnetic_order": "none"}, "notes_on_the_results": {"notes": ["Of the 6.63 that the ions add to the mean permittivity, 2.69 comes from the vibration at 109 cm⁻¹ (kinetic energy 63% Br, 19% Li and 13% O), 1.79 from that at 228 cm⁻¹ (53% Li, 28% O and 17% P) and 1.31 from that at 506 cm⁻¹ (68% Li and 31% O). The polar vibrations' mean frequency, weighted by what each adds and taken over inverse squares, is 157 cm⁻¹.", "The lowest optical vibration's kinetic energy is 94% Li, and the highest one's 54% O and 45% P."]}, "run_times": {"this_property": ["r²SCAN DFPT Γ-point phonons, permittivity and Born charges with their ground state (13 atoms, 4×4×4 k-mesh, further k-points of its own for the field's response): 43 s on 4 vCPUs (AMD EPYC)."]}}